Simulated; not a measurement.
{"formula": "Ti5Ni3", "space_group": "I4/mcm", "property": "orbital make-up of the electronic states", "method": {"name": "r²SCAN, with Löwdin's projections of the states", "program": "our DFT code", "known_error": "In our tests on 61 crystals, our DFT code and VASP agreed within 0.05 eV on a centre and 1 point on a share nine times in ten, but another choice of orbitals often changes a share by 10 to 60% of itself, and typically moves a centre by 0.1 eV, or by 0.3 for an early metal's d and 0.7 for a metal's p."}, "notes": ["Our DFT code projects the states on free atoms' orbitals, made orthogonal by Löwdin's method, and our own script averages over energy, so counts and shares are approximate.", "A shell's centre is the mean energy of the middle 80% of its filled states, over all its element's atoms, and its marks are the means around their 10% and 90% points. Its count includes its share of the bonds, so a formally empty shell has one too.", "Energies are from the Fermi level, and states are counted down to −12 eV, or −17 for Ti 3d. A shell may have gaps between its marks, so its centre is a mean and needn't be a level. Weight in a distant band can pull a mark far out, and the centre too.", "Densities of states are of both spins, and are converged to about 5%, except beside narrow peaks and in dips. Those at the Fermi level are averaged over about 0.1 eV, so beside a steep edge they take in its tail.", "The rest of the states lies in shells that aren't named, such as most elements' outer s, or in no orbital, as between the atoms. Most metals' empty p shells aren't projected on, so their neighbours' counts and shares take in part of that weight."], "caution": "The crystal's structure or ground state is in some doubt; see the notes after the results.", "structure": {"cell": {"a": 9.745, "c": 4.823}, "sites": [["Ti", "4b", 0, 0.5, 0.25], ["Ti", "16k", 0.0791, 0.2144, 0], ["Ni", "4a", 0, 0, 0.25], ["Ni", "8h", 0.1699, 0.6699, 0]], "relaxed_in": "r²SCAN", "starting_structure": "a calculated one from the Open Quantum Materials Database"}, "values": {"filled_shells": {"Ti 3d": {"electrons_per_atom": 3.0, "centre_eV": -1.63, "lower_mark_eV": -3.7, "upper_mark_eV": -0.2}, "Ni 3d": {"electrons_per_atom": 8.8, "centre_eV": -2.59, "lower_mark_eV": -3.6, "upper_mark_eV": -1.5}}, "states_at_the_fermi_level_per_eV_per_atom": 1.27, "mean_states_per_eV_per_atom_in_ranges_from_the_fermi_level": {"−1.5 to 0 eV": 0.98, "−0.3 to 0 eV": 1.14, "0 to 0.3 eV": 1.22, "0 to 1.5 eV": 1.19}, "shares_at_the_fermi_level_percent": {"Ti 3d": 72, "Ni 3d": 14, "the rest": 13}, "states_at_the_fermi_level_per_eV_per_atom_of_its_element": {"Ti 3d": 1.47, "Ni 3d": 0.48}}, "ground_state": {"method": "r²SCAN", "program": "our DFT code", "energy_above_hull_meV_per_atom": 50, "magnetic_order": "none"}, "notes_on_the_results": {"notes": ["Within 1.5 eV of the Fermi level the density of states, per eV and atom and averaged over about 0.1 eV, is highest (1.87) at −0.45 eV. It stays above half of that from −0.72 to +1.18 eV. Within 1.5 eV of the Fermi level it is lowest (0.48) at −1.40 eV.", "The remaining notes are on the crystal's structure and ground state.", "Another structure of this formula, one from Alexandria in space group P4/mmm, lies 25 meV per atom below the crystal."]}, "run_times": {"this_property": ["Our DFT code, r²SCAN single point with density of states (16 atoms, 8×8×8 k-mesh, 15×15×15 k-mesh for the density of states): 68 s on 16 vCPUs (Intel Xeon)."]}}